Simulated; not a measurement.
{"property": "core-level binding energies and their shifts (XPS)", "surface": "fluorinated β-Ga₂O₃(010), with 2.9 terminal F and 8.7 bridging F per nm²", "species": "HfCl4 (hafnium tetrachloride), after a reaction on the surface. It is split into Cl3Hf (bonded to the surface's F and Ga) and Cl (bonded to the surface's Ga). Within the adsorbate 1 Hf–Cl bond opened. Within the slab 2 Ga–F bonds opened and 1 Ga–F bond formed.", "structure_from": "r²SCAN+rVV10 in our DFT code relaxed it, after a search with a learned potential. That search was for the whole adsorbate and met this product on the way, so other products may lie lower, and the barrier to it wasn't calculated. In that functional it lies at -2.49 eV from the clean slab and the free adsorbate.", "series": ["Core levels of the products of the adsorption of compounds of Hf on fluorinated β-Ga₂O₃(010), with 2.9 terminal F and 8.7 bridging F per nm², changing the ligands", "Core levels of the products of the adsorption of the compounds MCl4 on fluorinated β-Ga₂O₃(010), with 2.9 terminal F and 8.7 bridging F per nm², changing the central atom M", "Core levels of the products of the adsorption of HfCl4 on fluorinated crystalline oxides, changing the oxide", "Core levels of the products of the adsorption of HfCl4 on β-Ga₂O₃(010), changing how the surface is ended"], "slab": "The slab was cut from the bulk crystal, with 6 planes, of which the lowest 2 are held. Some of the top layer's O were each exchanged for two F, at places that were sought with the learned potential PET-MAD and ranked in r²SCAN+rVV10. Its back has the same ending, which is held too. Here its cell has 32 F, 48 Ga, 56 O, Hf and 4 Cl in all, on 1.37 nm², which makes 0.73 of the added species per nm². The clean face is metastable, as a rearranged form of a slab of 136 atoms lies about 1.6 eV lower in r²SCAN+rVV10.", "definition": "A binding energy is the energy that takes one electron out of that atom's core shell, with the other electrons relaxed and the nuclei held, as in the main line of an X-ray photoelectron spectrum (XPS). It counts from the clean face's vacuum level, with the substrate's own lines held where they are on the clean face, as spectra are aligned in practice. A measured spectrum counts from the sample's Fermi level, and so lies several eV lower, so it's the distances between the lines here, the substrate's included, that compare with one. A shift is this line less the other, so that a positive one is a higher binding energy. Its initial-state part is the change in the depth of the shell's Kohn–Sham level without a hole, and its final-state part is the rest, which is negative where the hole is better screened. Satellites, multiplets and vibrations are left out.", "method": "Plane-wave PAW DFT in VASP 6.6.1, in r²SCAN, HSE06 and PBEsol, all on that one structure, with a cutoff of 450 eV, real-space projectors, Gaussian smearing of 0.05 eV, the Γ point, and the Coulomb kernel cut off across the vacuum. The PAW files are F, Ga_d, O, Hf_sv_GW and Cl_GW. Each energy is the difference of two self-consistent total energies, with and without the hole (ΔSCF). The hole is spherical and has no spin, and the rest of the core is frozen. The runs have no spin. The electron leaves the slab. Our own classical correction turns the thin slab, with a hole in every cell, into a thick solid with one hole. It treats the hole as a charge in a layered dielectric (after Komsa and Pasquarello, Phys. Rev. Lett. 110, 095505, 2013), whose permittivity is the slab's own answer to a field in r²SCAN. With a hole the bands' fillings are held, with few or no empty bands, so VASP's warnings of too few bands and of their order are expected. The energy is minimised until a step gains under 3 meV, or for at most 16 steps (twice, if those still gain over 30), in PBEsol from the ground state's orbitals, and then in each other functional from the last one's. That aims at the state which grows out of the ground state, though where the hole pulls an empty level down, electrons can drift into it. Charges are Bader's, from critic2, and count the hole's own. They're only a rough guide to a shift, since a hole makes its atom's basin swell, and the border between two atoms of one element moves easily. So a species' gain of Bader electrons overstates what the hole draws from the slab, most of all where its atom is bonded to the surface. A bond here is a distance within about 0.4 Å of the sum of two covalent radii.", "scale": "The calculation gives only differences, so each functional is made to match one measured line of each element, which no shift depends on: Hf 4f7/2 at 14.2 eV from the Fermi level in hafnium (as given by the X-Ray Data Booklet), with HSE06 made to match r²SCAN on HfCl4 gas instead; Cl 2p3/2 at 207.39 eV in HCl gas (as given by Beach, 1985); Ga 2p3/2 at 1116.4 eV from the Fermi level in gallium (as given by the X-Ray Data Booklet), with HSE06 made to match r²SCAN on GaMe3 gas instead; F 1s at 694.31 eV in HF gas (as given by Beach, 1985); O 1s at 539.9 eV in H2O gas (as given by Ozaki et al., 2016). ", "known_errors": "Our lab check was on OH, water and small molecules on oxides, half of them on TiO₂. r²SCAN missed 14 measured shifts between two lines of one element in one sample by 0.30 eV on average, or 11% of their mean size (HSE06 by 0.31 eV and PBEsol by 0.29 eV), and by 1.1 at most, and had the right sign in 14 of the 14 of 0.2 eV or more. It missed 4 distances between lines of unlike elements by 0.34 eV on average, or 0.16% (HSE06 by 0.26 eV and PBEsol by 0.53 eV), and by 0.5 at most. That met our own marks. It had no case like this one, with such a species on this sort of substrate, so these values' errors may be larger. A transition metal's own line in a compound is less sure: r²SCAN missed 6 measured shifts of Ti, Cr, Fe and Co between gases by 0.45 eV on average, or 18% (HSE06 by 0.30 eV). The scale of Hf and Ga is set in a metallic crystal, and carries over to other materials less well. On such scales r²SCAN's binding energies of gases were off from measurements by -0.1 to +0.1 eV for Sn, -1.2 to -0.3 eV for Ti, -1.1 to -0.3 eV for Cr, +0.3 to +0.4 eV for Fe and +0.2 to +0.9 eV for Co (at most 0.3%), and no other element was tested. A distance between such a line and another element's has that error too, and shifts between like compounds should be surer. On the molecules by which we chose the PAW files, r²SCAN's shifts differed on average from those of all-electron PySCF, whose whole core relaxes, by 0.04 eV for Hf (2%; 3 molecules; 0.25 eV in the final-state part alone), 0.09 eV for Cl (3%; 7 molecules; 0.03 eV in the final-state part alone), 0.04 eV for Ga (2%; 4 molecules; 0.29 eV in the final-state part alone), 0.03 eV for F (3%; 8 molecules; 0.01 eV in the final-state part alone) and 0.03 eV for O (2%; 8 molecules; 0.05 eV in the final-state part alone). In tests on a few insulators and semiconductors, a line moved by 0.03 eV on average and 0.16 at most with the holes twice as far apart, at the same coverage (21 holes, in PBEsol); by 0.03 eV on average and 0.10 at most with a thicker slab (9 holes, in PBEsol); by 0.01 eV on average and 0.08 at most with a finer k-mesh (15 holes, in PBEsol); by 0.03 eV on average and 0.13 at most with a cutoff of 600 eV and exact projectors (9 holes, in r²SCAN). Between our thin slabs of one compound, the distance of the substrate's own lines from each other varies by up to about 0.4 eV (0.7 in SrTiO₃). No shift of a surface species from a free molecule was checked against measurements, and such a one also has the error of the face's vacuum level. The lines are for this coverage, and include the field of the species in the other cells. In three PBEsol tests outside metals, a quarter of the coverage moved a line by 0.14 to 0.37 eV, or 14 to 27% of the species' change to the vacuum level. A line also depends on its structure: bonds 0.02 Å shorter moved one molecule's Hf 4f by 0.22 eV.", "substrate": {"about": "Its own lines are of a hole on one atom near the clean slab's middle, which is only 5 Å under its outermost atoms, moved by their initial-state shifts to the mean of that element's atoms there.", "binding_energy_eV": {"Ga 2p3/2": {"r²SCAN": 1124.6, "HSE06": 1124.79, "PBEsol": 1124.34}, "O 1s": {"r²SCAN": 537.87, "HSE06": 537.91, "PBEsol": 537.9}}, "standard_deviation_of_those_atoms'_levels_in_r²SCAN_eV": {"Ga": 0.11, "O": 0.19}, "electronic_permittivity_in_the_slab's_middle_in_r²SCAN": 3.7, "change_of_the_vacuum_level_from_the_clean_face's_in_r²SCAN_eV": -0.03}, "lines": [{"line": "Hf 4f7/2", "atom": "Hf1", "which_is": "Hf in Cl3Hf, bonded to 3 Cl, and to 3 F of the surface", "atoms_like_it_with_itself": 1, "bond_lengths_ang": {"Cl": [2.29, 2.32, 2.47], "surface F": [1.98, 2.15, 2.34]}, "height_over_the_clean_face's_outermost_heavy_atom_ang": 0.9, "binding_energy_eV": {"r²SCAN": 24.25, "HSE06": 24.3, "PBEsol": 23.79}, "shifts": [{"from": "free HfCl4's Hf bonded to 4 Cl", "eV": {"r²SCAN": -0.02, "HSE06": 0.03, "PBEsol": -0.1}, "initial-state_part_in_r²SCAN_eV": 0.76, "final-state_part_in_r²SCAN_eV": -0.78}], "in_r²SCAN": {"bader_charge_without_and_with_the_hole_e": [2.54, 2.62], "species'_gain_of_bader_electrons_with_the_hole": 0.29, "correction_for_the_hole's_images_already_included_eV": 2.66}}, {"line": "Cl 2p3/2", "atom": "Cl2", "which_is": "Cl, bonded to 2 Ga of the surface", "atoms_like_it_with_itself": 1, "bond_lengths_ang": {"surface Ga": [2.21, 2.57]}, "height_over_the_clean_face's_outermost_heavy_atom_ang": 0.3, "binding_energy_eV": {"r²SCAN": 205.97, "HSE06": 206.02, "PBEsol": 205.94}, "shifts": [{"from": "free HfCl4's Cl bonded to Hf", "eV": {"r²SCAN": -0.16, "HSE06": -0.13, "PBEsol": -0.2}, "initial-state_part_in_r²SCAN_eV": 1.07, "final-state_part_in_r²SCAN_eV": -1.23}], "in_r²SCAN": {"bader_charge_without_and_with_the_hole_e": [-0.53, 0.1], "species'_gain_of_bader_electrons_with_the_hole": 0.3, "correction_for_the_hole's_images_already_included_eV": 2.46}}, {"line": "Cl 2p3/2", "atom": "Cl3", "which_is": "Cl in Cl3Hf, bonded to Hf, and to Ga of the surface", "atoms_like_it_with_itself": 1, "bond_lengths_ang": {"Hf": [2.47], "surface Ga": [2.45]}, "height_over_the_clean_face's_outermost_heavy_atom_ang": 1.4, "binding_energy_eV": {"r²SCAN": 205.8, "HSE06": 205.86, "PBEsol": 205.79}, "shifts": [{"from": "free HfCl4's Cl bonded to Hf", "eV": {"r²SCAN": -0.33, "HSE06": -0.29, "PBEsol": -0.35}, "initial-state_part_in_r²SCAN_eV": 0.76, "final-state_part_in_r²SCAN_eV": -1.09}], "in_r²SCAN": {"bader_charge_without_and_with_the_hole_e": [-0.59, 0.08], "species'_gain_of_bader_electrons_with_the_hole": 0.24, "correction_for_the_hole's_images_already_included_eV": 2.62}}, {"line": "Cl 2p3/2", "atom": "Cl4", "which_is": "Cl in Cl3Hf, bonded to Hf", "atoms_like_it_with_itself": 2, "bond_lengths_ang": {"Hf": [2.32]}, "height_over_the_clean_face's_outermost_heavy_atom_ang": 2.0, "binding_energy_eV": {"r²SCAN": 205.11, "HSE06": 205.14, "PBEsol": 205.12}, "shifts": [{"from": "free HfCl4's Cl bonded to Hf", "eV": {"r²SCAN": -1.02, "HSE06": -1.01, "PBEsol": -1.02}, "initial-state_part_in_r²SCAN_eV": -0.11, "final-state_part_in_r²SCAN_eV": -0.91}], "in_r²SCAN": {"bader_charge_without_and_with_the_hole_e": [-0.57, 0.12], "species'_gain_of_bader_electrons_with_the_hole": 0.17, "range_of_the_like_atoms'_initial-state_shifts_from_this_one_eV": [0.0, 0.15], "correction_for_the_hole's_images_already_included_eV": 2.7}}, {"line": "Ga 2p3/2", "atom": "Ga5", "which_is": "surface Ga bonded to 2 O and 2 F, and to 2 Cl of the species", "atoms_like_it_with_itself": 1, "bond_lengths_ang": {"O": [1.89, 1.92], "F": [1.94, 2.0], "species Cl": [2.45, 2.57]}, "height_over_the_clean_face's_outermost_heavy_atom_ang": -0.9, "binding_energy_eV": {"r²SCAN": 1125.38, "HSE06": 1125.6, "PBEsol": 1125.04}, "shifts": [{"from": "the substrate's own line", "eV": {"r²SCAN": 0.78, "HSE06": 0.81, "PBEsol": 0.7}, "initial-state_part_in_r²SCAN_eV": 0.67, "final-state_part_in_r²SCAN_eV": 0.11}], "in_r²SCAN": {"bader_charge_without_and_with_the_hole_e": [1.96, 2.29], "correction_for_the_hole's_images_already_included_eV": 2.4}}, {"line": "F 1s", "atom": "F6", "which_is": "surface F bonded to Ga, and to Hf of the species", "atoms_like_it_with_itself": 3, "bond_lengths_ang": {"Ga": [1.86], "species Hf": [2.15]}, "height_over_the_clean_face's_outermost_heavy_atom_ang": -0.3, "binding_energy_eV": {"r²SCAN": 692.42, "HSE06": 692.39, "PBEsol": 692.29}, "in_r²SCAN": {"bader_charge_without_and_with_the_hole_e": [-0.75, -0.02], "range_of_the_like_atoms'_initial-state_shifts_from_this_one_eV": [-0.04, 0.06], "correction_for_the_hole's_images_already_included_eV": 2.46}}, {"line": "Ga 2p3/2", "atom": "Ga7", "which_is": "surface Ga bonded to 2 O and 2 F, and to Cl of the species", "atoms_like_it_with_itself": 1, "bond_lengths_ang": {"O": [1.84, 1.87], "F": [1.98, 2.03], "species Cl": [2.21]}, "height_over_the_clean_face's_outermost_heavy_atom_ang": -1.2, "binding_energy_eV": {"r²SCAN": 1125.13, "HSE06": 1125.3, "PBEsol": 1124.82}, "shifts": [{"from": "the substrate's own line", "eV": {"r²SCAN": 0.53, "HSE06": 0.51, "PBEsol": 0.49}, "initial-state_part_in_r²SCAN_eV": 0.4, "final-state_part_in_r²SCAN_eV": 0.13}], "in_r²SCAN": {"bader_charge_without_and_with_the_hole_e": [1.94, 2.3], "correction_for_the_hole's_images_already_included_eV": 2.34}}, {"line": "Ga 2p3/2", "atom": "Ga8", "which_is": "surface Ga bonded to 3 F and 3 O", "atoms_like_it_with_itself": 1, "bond_lengths_ang": {"F": [1.76, 2.0, 2.0], "O": [1.89, 1.93, 2.14]}, "height_over_the_clean_face's_outermost_heavy_atom_ang": -1.5, "binding_energy_eV": {"r²SCAN": 1124.39, "HSE06": 1124.58, "PBEsol": 1124.12}, "shifts": [{"from": "the substrate's own line", "eV": {"r²SCAN": -0.21, "HSE06": -0.21, "PBEsol": -0.22}, "initial-state_part_in_r²SCAN_eV": -0.73, "final-state_part_in_r²SCAN_eV": 0.52}], "in_r²SCAN": {"bader_charge_without_and_with_the_hole_e": [2.08, 2.52], "correction_for_the_hole's_images_already_included_eV": 2.31}}], "agreement_of_the_functionals": {"shifts_whose_sign_they_agree_on": 6, "shifts_whose_sign_they_disagree_on": 0, "other_shifts_within_0.1_eV_of_zero_in_one_or_more": 1, "their_mean_span": "0.06 eV, or 14% of the shifts' mean size"}, "clean_face's_top_atoms'_binding_energies_in_r²SCAN_eV": ["F bonded to Ga, 0.0 Å deep: 690.63", "Ga bonded to 2 O and 3 F, 1.2 Å deep: 1125.61", "F bonded to 2 Ga, 0.2 Å deep: 692.26", "Ga bonded to 2 F and 3 O, 1.6 Å deep: 1124.67", "Ga bonded to 5 O and F, 2.9 Å deep: 1124.67", "Ga bonded to 3 O and F, 3.0 Å deep: 1124.95"], "structure": {"about": "In Å, with z along the outward normal. The atoms with lines are numbered, and the rest of the species and the slab's nearest atoms follow.", "cell_ang": [[11.595, 0.0, 0.0], [-2.913, 11.854, 0.0], [0.0, 0.0, 23.0]], "atoms": ["Hf1 0.00 0.00 0.00", "Cl2 -0.06 -3.84 -0.57", "Cl3 -1.90 -1.51 0.48", "Cl4 1.57 -1.30 1.10", "Ga5 -1.83 -2.42 -1.78", "F6 -1.58 0.89 -1.16", "Ga7 1.52 -4.37 -2.03", "Ga8 3.01 0.60 -2.33", "Cl -0.31 1.67 1.54", "F 4.20 0.68 -1.04", "O 2.87 -5.54 -2.46", "Ga -2.79 0.61 -2.54", "O 1.38 -3.39 -3.62", "O 2.79 -1.27 -2.45", "O -3.12 -1.19 -2.39", "O -1.57 -3.29 -3.48", "O 4.08 0.74 -3.92", "F -3.28 -3.44 -0.99", "F 1.38 0.79 -1.19", "F 2.95 -3.41 -1.05", "F -0.24 -1.22 -1.98", "F 2.73 2.57 -2.44", "F 0.05 -5.61 -2.67", "O 1.51 0.49 -3.85", "F -3.10 2.51 -2.44", "F 2.92 -9.29 -2.52", "O -1.65 0.68 -4.00", "Ga 1.47 -1.50 -3.79", "Ga 2.88 0.70 -5.41", "Ga 1.32 -4.44 -5.15", "F 5.61 -1.25 -2.54", "Ga 2.55 -7.37 -2.47", "Ga 5.70 1.49 -3.90"]}, "run_times": ["the ground state of a slab in VASP, in PBEsol and then r²SCAN and then HSE06, with its answer to a field (141 atoms): 4,526 s on 16 vCPUs (AMD EPYC).", "a core hole of a slab in VASP, in PBEsol and then r²SCAN and then HSE06, 8 runs (141 atoms): 3,071 to 5,424 s each on 16 vCPUs (AMD EPYC, Intel Xeon)."]}